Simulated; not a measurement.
{"step": "Ru(chd)(CO)3* → Ru(cyclo[CH2CHCHCHCHCH])(CO)3* + H*", "covered_by": "NH*, 12 in the cell, or 7.5 a nm²", "abbreviations": {"chd": "1,3-cyclohexadiene, C6H8"}, "face": "Ru(0001)", "about": "Part of a network of reactions for the thermal atomic layer deposition of Ru on itself. The slab was cut from the crystal at rev-vdW-DF2's lattice (a = 2.711, c = 4.276 Å), and is 6.4 Å thick, with its lowest 50% of atoms held. In rev-vdW-DF2's tests of this slab with Cl, CO and an adatom, a finer k-mesh than the energies' moved an energy of adsorption by up to 0.01 eV (0.5%), a wider cell (where the site was the same) by 0.01 eV (0.6%), and more held layers by 0.07 eV (3.3%), where the percentages are of those energies' mean size.", "method": "Plane-wave PAW DFT in our DFT code. rev-vdW-DF2 made the structures and vibrations, from starts that learned potentials proposed, and r²SCAN+rVV10, optB88-vdW and RPBE are single points on those structures. optB88-vdW is close kin to rev-vdW-DF2, so their agreement shows little. RPBE has no dispersion, so it binds large fragments too weakly, to the slab and to each other. A star marks what is adsorbed. Energies are electronic, with no zero-point energy unless they say so. PET-MAD ran with D3 dispersion. The slab is Ru100, with its lowest 50 atoms held, in a cell of 1.59 nm² by 25 Å, with a dipole correction. Its k-mesh is 2×2 shifted for structures and 3×3 shifted for energies, which are extrapolated from a Gaussian smearing of 0.2 eV. Each energy had a search for lower electronic states. rev-vdW-DF2's also tested for a magnet, and the other methods have spin only where it found one. In a bond or a structure the slab's atoms are marked (s) and the layer's (l), and z is from the slab's highest atom under the layer alone. Atoms count as bonded within 1.22 times the sum of their covalent radii plus 0.1 Å, and hollows of different stacking aren't told apart. Wavenumbers are with the slab held still, so by the reduced mass the stretch of a bond to one of its atoms is too low, by up to about half where that atom is much the lighter. The layer is held still too, so the stretch of a heavy atom's bond to one of its light atoms can be several times too low. The layer's copies are spectators, and whatever the equation names is added to them. Every structure has that same count, which stay whole on the slab but are arranged anew, and its energy is taken against the layer alone, as its own search arranged it, which needn't be the lowest way. What is added can squeeze the spectators into the rest of a small cell, which can cost more than on a wide face at this coverage. Only a metal atom that is added, bare or in a complex, may bond to spectators, and not if one of its ligands is their like. Any other bond to one counts as another species, and so as another step. Whether such a layer would form, or last at a process's temperature, isn't tested here. Each reactant and product is at its lowest found, in a cell of its own with the whole layer. But Ru(chd)(CO)3* was sought by landing the free molecule, so a lower form may lie behind a barrier. A path may pass through such a form, and the values still count from the given one.", "the_layer_alone_in_rev-vdW-DF2": {"copies_by_their_bonds": {"N to 3 Ru": 12}}, "search": "The learned potential PET-MAD began 18 scans and 40 guesses with the bonds half made, tried tops in 112 further arrangements of the spectators, and refined the lowest. DFT tried 3 of its lowest paths, and a lower one may exist. Moves between sites, of the spectators too, are taken to be faster than the step.", "known_errors": ["Against 15 barriers of small molecules on Ru, Rh, Ir and NiAl, derived from measurements (three are those of functionals that match molecular beams, one of them RPBE), the mean absolute error was 0.41 eV (46% of the mean size) in rev-vdW-DF2, 0.50 (55%) in r²SCAN+rVV10, 0.35 (39%) in optB88-vdW and 0.16 (18%) in RPBE. On average rev-vdW-DF2 put the 7 from the gas 0.56 eV (77%) too low, the 5 splittings on the surface 0.29 eV (31%) too low and the 3 recombinations 0.28 eV (22%) too high. In rev-vdW-DF2, 29 differences between them of over 0.2 eV (0.87 on average) were 58% off, and 86% had the right sign. So rev-vdW-DF2 missed our pass mark (0.2 eV and 25%, with differences under 50% off and 85% right in sign). RPBE met it. Trends between faces are barely tested. No measured case had a halogen, a precursor or a large ligand, or was on Mo or a silicide.", "In all 26 whole reactions that were checked against tabulated enthalpies (of metal halides, carbonyls and RuO₄), all four methods put the way from the gaseous precursor to the film too far uphill, by a mean 1.6 to 1.9 eV a molecule (47% to 57% of the mean size). Their spread doesn't show this error, and how it's shared among the steps is unknown.", "That check is of clean faces. Among spectators only two values were checked, water's binding among O on Ru and CO's barrier to burning among O on Rh (with 0.44 of a layer, against the measured 0.5), and the mean absolute error was 0.18 eV (20% of the mean size) in rev-vdW-DF2, 0.33 (37%) in r²SCAN+rVV10, 0.18 (21%) in optB88-vdW and 0.27 (30%) in RPBE. These are too few for a pass.", "A lower arrangement may exist. A fragment that is no step's reactant has seldom had such a start.", "Of 161 random states and tops on covered faces, a search twice as long from another seed found one lower by over 0.1 eV for 29 (18%), by 1.12 eV at most, and only a higher one for 25. It found one for 1 of the 2 that had none.", "In 14 random cases with no spin in the narrower cells, VASP's r²SCAN+rVV10 gave the saddles' heights over their two ends within 0.008 eV of this program's on average (1.0% of their mean size), and 0.04 eV at worst."], "outcome": "The top is a saddle that was converged on DFT's forces, with a negative curvature along its mode. DFT relaxations from its two sides gave the structures before and after it. Those could stop at 0.05 eV/Å, so either may be a shelf and no true minimum.", "top_above_the_reactants_eV": {"covered": {"r²SCAN+rVV10": 1.58, "optB88-vdW": 1.74, "RPBE": 2.28}, "clean": {"rev-vdW-DF2": 0.54, "r²SCAN+rVV10": 0.52, "optB88-vdW": 0.59, "RPBE": 0.92}}, "top_above_the_free_molecule_eV": {"covered": {"r²SCAN+rVV10": -2.02, "optB88-vdW": -0.95, "RPBE": 2.38, "signs": "differ, but only by RPBE's"}, "clean": {"rev-vdW-DF2": -3.19, "r²SCAN+rVV10": -3.87, "optB88-vdW": -2.85, "RPBE": -0.27}}, "rise_of_the_top_from_the_clean_face_eV": {"r²SCAN+rVV10": 1.86, "optB88-vdW": 1.91, "RPBE": 2.66, "signs": "agree"}, "entrance": "PET-MAD pressed the molecule through the layer onto the slab and lifted it off in several ways, and DFT relaxed only the highest point of the lowest one or two, with the height of its centre held and springs that keep its bonds from stretching far, which can raise it. A point whose layer then moved by over 0.8 Å is passed over, so the easiest way in may be lower. It lay 3.2 Å from the slab, and at -0.48 eV against the free molecule in rev-vdW-DF2. So no clear barrier over the gas was seen, but the potential may hide one further in.", "rates": {"about": "By transition-state theory, at kT/h over the highest in free energy of the top and the two sides, with no tunnelling, diffusion or count of equivalent paths. Where two fragments meet, a constant is per site, and is to be multiplied by both coverages. The adsorbate's atoms vibrate harmonically on a rigid slab, with imaginary modes and those under 50 cm⁻¹ raised to that, which understates the entropy of what is loosely bound. They leave out the layer's own vibrations and the entropy of its arrangements. The products apart have no energy here, so no rise to them is counted.", "°C": [200, 300, 400], "forward": {"rev-vdW-DF2_zero_point_change_to_the_top_eV": -0.21, "rev-vdW-DF2_prefactor_over_the_top_at_300_°C_per_s": "3.0e+13", "log10_rate_constant_per_s": {"rev-vdW-DF2": [-1.9, 0.9, 2.8], "r²SCAN+rVV10": [-1.2, 1.4, 3.3], "optB88-vdW": [-2.9, 0.0, 2.1], "RPBE": [-8.7, -4.7, -1.9], "range": [7.5, 6.1, 5.2], "range_without_RPBE": [1.7, 1.4, 1.2]}}, "from_the_gas": {"about": "Of an ideal gas that is trapped at every collision, and then either leaves or takes this step, on 15 sites a nm². It assumes a free way to where the path begins, which may be a ready hole in the layer, so the real chance may be orders of magnitude lower.", "collisions_per_site_and_s_at_10_Pa": [5000.0, 4500.0, 4200.0], "log10_chance_per_collision_if_the_way_in_is_free": {"rev-vdW-DF2": [0.0, 0.0, 0.0], "r²SCAN+rVV10": [0.0, 0.0, 0.0], "optB88-vdW": [0.0, 0.0, 0.0], "RPBE": [-30.6, -26.5, -23.5], "range": [30.6, 26.5, 23.5], "range_without_RPBE": [0.0, 0.0, 0.0]}}}, "in_rev-vdW-DF2": {"apart": {"Ru(chd)(CO)3*": "Ru to 3 Ru; C to 3 Ru (×2); O to 1 Ru (×2); C to 1 Ru"}, "along_the_path": {"before": {"eV_against_the_top_on_the_structures_mesh": -0.03, "parting_C8–H9_Å": 1.22, "bonded": "Ru to 3 Ru; C to 1 Ru (×3); H to 1 Ru; C to 2 Ru; O to 1 Ru (×2); C to 3 Ru"}, "top": {"eV_against_the_top_on_the_structures_mesh": 0.0, "parting_C8–H9_Å": 1.43, "bonded": "Ru to 3 Ru; C to 1 Ru (×3); H to 1 Ru; C to 2 Ru; O to 1 Ru (×2); C to 3 Ru"}, "after": {"eV_against_the_top_on_the_structures_mesh": -0.33, "parting_C8–H9_Å": 2.15, "bonded": "Ru to 3 Ru; C to 1 Ru (×3); H to 3 Ru; C to 2 Ru; O to 1 Ru (×2); C to 3 Ru"}}, "at_the_top": {"bonds_to_the_slab_Å": {"Ru1–Ru(s)": [2.65, 2.75, 3.03], "C4–Ru(s)": [2.41], "C6–Ru(s)": [2.29], "C8–Ru(s)": [2.34], "H9–Ru(s)": [1.75], "C16–Ru(s)": [2.05, 2.43], "O17–Ru(s)": [2.33], "C18–Ru(s)": [2.09, 2.15, 2.24], "O19–Ru(s)": [2.22]}, "own_bonds_Å": {"Ru1–C2": 2.12, "C2–C4": 1.47, "C4–C6": 1.45, "C6–C8": 1.45, "C8–C11": 1.54, "Ru1–C14": 2.19, "C2–C14": 1.43, "C11–C14": 1.51, "Ru1–C16": 2.04, "C16–O17": 1.22, "Ru1–C18": 2.14, "C18–O19": 1.26, "Ru1–C20": 1.83, "C20–O21": 1.18}, "bader_charge_e": -1.37, "bader_charges_e": {"Ru1": 0.61, "C2": -0.1, "C4": -0.12, "C6": -0.13, "C8": -0.08, "C11": 0.05, "C14": -0.1, "C16": 0.56, "O17": -1.12, "C18": 0.35, "O19": -1.08, "C20": 0.82, "O21": -1.17}, "work_function_eV": {"the_layer_alone": 3.21, "with_it": 3.52}, "wavenumbers_cm-1": "662i 52 56 73 104 119 129 140 150 169 198 232 249 268 286 288 312 332 361 387 397 420 428 461 481 512 523 530 552 574 607 738 783 819 842 864 895 925 941 967 1073 1114 1130 1158 1193 1255 1292 1338 1349 1358 1370 1411 1438 1533 1626 1849 2870 2905 2954 3005 3043 3057 3080", "to_the_nearest_spectators_Å": ["H5–N(l) 2.31", "H12–H(l) 2.32", "O21–H(l) 2.70"], "structure_Å": "Ru1 0.00 0.00 2.14; C2 1.67 -0.52 3.34; H3 1.41 -1.31 4.05; C4 2.68 -0.84 2.33; H5 3.01 -1.88 2.37; C6 3.70 0.15 2.02; H7 4.75 -0.19 2.07; C8 3.50 1.56 2.32; H9 3.17 2.42 1.22; H10 4.43 2.08 2.57; C11 2.34 1.96 3.24; H12 1.79 2.82 2.84; H13 2.81 2.31 4.18; C14 1.38 0.85 3.62; H15 0.84 1.06 4.55; C16 0.04 -1.96 1.61; O17 0.36 -3.03 2.11; C18 -0.36 1.97 1.39; O19 -0.46 3.07 2.00; C20 -1.41 -0.14 3.31; O21 -2.41 -0.21 3.92; Ru(s) -0.55 -1.15 -0.18; Ru(s) -1.82 1.18 0.02; Ru(s) 0.84 1.25 -0.16; Ru(s) 2.13 -1.05 0.00; Ru(s) 3.54 1.23 0.00; Ru(s) 0.80 -3.48 -0.14; Ru(s) -0.57 3.58 -0.16; N(l) 4.82 -2.61 1.15; H(l) 2.12 5.06 2.31; H(l) -4.51 -0.38 2.22"}}, "notes": ["In RPBE the reactant lies above the free molecule at this structure, so barriers and rates from that state mean little there."], "run_times": ["a search for a fragment's layers with the learned potential PET-MAD (162 atoms): 2,599 s on 16 vCPUs (AMD EPYC).", "anneals by molecular dynamics, and relaxations with a learned potential, and not DFT (124 atoms): 93 s on one shared H100.", "relaxations with a learned potential, and not DFT (124 atoms): 1 s on one shared H100.", "rev-vdW-DF2 relaxation of a slab in our DFT code, 4 runs (124 atoms): 105 to 121 s each on 16 vCPUs (AMD EPYC).", "rev-vdW-DF2 single point on a slab in our DFT code, with a search for lower electronic states, 4 runs (124 to 145 atoms): 83 to 1,645 s each on 16 vCPUs (AMD EPYC, Intel Xeon).", "a search for a fragment's poses with the learned potential PET-MAD (121 atoms): 662 s on 16 vCPUs (AMD EPYC).", "a search for a step's saddles with the learned potential PET-MAD, 2 runs (121 to 145 atoms): 1,608 to 3,297 s each on 16 vCPUs (AMD EPYC).", "a search for a fragment's poses among spectators with the learned potential PET-MAD (145 atoms): 1,138 s on 16 vCPUs (AMD EPYC).", "rev-vdW-DF2 search for a saddle and its ends in our DFT code, with the learned potential PET-MAD choosing the steps (145 atoms): 3,803 s on 16 vCPUs (AMD EPYC).", "r²SCAN+rVV10 single point on a slab in our DFT code, with a search for lower electronic states, 2 runs (124 to 145 atoms): 359 to 439 s each on 16 vCPUs (AMD EPYC).", "optB88-vdW single point on a slab in our DFT code, with a search for lower electronic states, 2 runs (124 to 145 atoms): 150 to 182 s each on 16 vCPUs (AMD EPYC, Intel Xeon).", "RPBE single point on a slab in our DFT code, with a search for lower electronic states, 2 runs (124 to 145 atoms): 127 to 195 s each on 16 vCPUs (AMD EPYC, Intel Xeon).", "rev-vdW-DF2 force constants of an adsorbate by finite differences in our DFT code, 4 runs (145 atoms): 1,146 to 2,171 s each on 16 vCPUs (AMD EPYC, Intel Xeon)."]}